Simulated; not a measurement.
{"formula": "CaFeV(P2O7)2", "space_group": "P1", "property": "refractive index and optical absorption", "method": {"name": "r²SCAN+U by independent particles, moved to HSE06's gap, without excitons, local fields, phonons or spin–orbit coupling", "program": "dft", "known_error": "We have no test on magnets, and in our tests on 54 other crystals with direct gaps over 1.2 eV, it missed the refractive index measured below the gap by 3% on average."}, "notes": ["In a magnet one shift for all transitions is crude, and those within an ion's own shell, which colour many such crystals, are missing.", "The onsets share the error of HSE06's gap. In our tests on 44 magnetic insulators of 3d metals, HSE06 missed the measured gap, mostly an edge of absorption, by 0.7 eV on average, and was usually too wide.", "The remaining notes are on the crystal's structure and ground state.", "In our tests on oxides, the gap in r²SCAN with a U missed measured ones by 0.5 eV on average, and was about as often too wide as too narrow.", "r²SCAN+U can choose the wrong magnetic order, or give one to a crystal that really has none."], "caution": "The crystal's structure or ground state is in some doubt; see the notes after the results.", "structure": {"cell": {"a": 4.835, "b": 7.156, "c": 7.981, "alpha": 89.87, "beta": 89.5, "gamma": 72.67}, "sites": [["Ca", "1a", -0.0031, -0.0028, 0.0043], ["Fe", "1a", 0.5705, 0.4806, 0.0793], ["V", "1a", 0.0146, 0.0104, 0.5669], ["P", "1a", 0.0145, 0.6218, 0.836], ["P", "1a", 0.1871, 0.2522, 0.2711], ["P", "1a", 0.4065, 0.2356, 0.763], ["P", "1a", 0.5747, 0.8566, 0.3352], ["O", "1a", 0.0691, 0.2383, 0.4427], ["O", "1a", 0.1821, 0.6465, 0.9945], ["O", "1a", 0.1963, 0.1112, 0.7712], ["O", "1a", 0.2243, 0.4569, 0.7224], ["O", "1a", 0.3692, 0.0272, 0.2138], ["O", "1a", 0.3845, 0.3785, 0.2614], ["O", "1a", 0.4031, 0.8477, 0.4924], ["O", "1a", 0.5446, 0.235, 0.9353], ["O", "1a", 0.6256, 0.1777, 0.6243], ["O", "1a", 0.638, 0.681, 0.2215], ["O", "1a", 0.7466, 0.5644, 0.8777], ["O", "1a", 0.8468, 0.9179, 0.3616], ["O", "1a", 0.9602, 0.2911, 0.1321], ["O", "1a", 0.9462, 0.8155, 0.7438]], "relaxed_in": "r²SCAN+U (U = 2.5 eV on Fe and 1 eV on V)", "starting_structure": "a calculated one from the Materials Project"}, "values": {"refractive_index_at_long_wavelengths": 1.7, "electronic_permittivity": 2.88, "refractive_index_at_589_nm": 1.73, "refractive_index_at_589_nm_by_polarisation": {"at 47° from b": 1.71, "at 46° from b": 1.73, "at 42° from c": 1.76}, "birefringence_at_long_wavelengths": 0.045, "birefringence_at_589_nm": 0.05, "abbe_number": null, "onset_of_direct_absorption_at_1_per_μm_eV": 2.65, "onset_above_band_gap_eV": 0.09, "onset_of_direct_absorption_at_10_per_μm_eV": 4.64, "direct_absorption_at_589_nm_per_μm": 0, "efficiency_of_an_ideal_solar_cell_0.5_μm_thick_by_direct_absorption_percent": 6.4}, "ground_state": {"method": "r²SCAN+U", "program": "dft", "energy_above_hull_meV_per_atom": 19, "magnetic_order": "ferrimagnetic", "kind_of_order_is_decided_in_this_method": false}, "notes_on_the_results": {"notes": ["Every transition is moved up by 1.27 eV, which makes the least direct gap 2.61 eV, as in HSE06. The band gap in HSE06 is 2.57 eV, and without phonons nothing is absorbed between the two.", "The transition across r²SCAN+U's least direct gap, at Γ, is forbidden or nearly so: its Kane energy 2|p|²/m is under 0.01 eV. No transition at that point up to 3.0 eV higher has a mean Kane energy of 1 eV.", "The polarisations' onsets lie close together: their spread, from where one reaches 1 per μm to where all do, is 0.07 eV.", "Up to 10 eV, the mean ε₂, smoothed by 0.1 eV, has 6 peaks, of which the lowest in energy and the most prominent are 0.28 at 2.8 eV, 1.2 at 5.1 eV, 0.96 at 5.6 eV and 0.98 at 6.5 eV.", "The mean index rises by 0.0518 from 656 to 486 nm, for an Abbe number of 14.2, which doesn't count, since the crystal absorbs at or near those wavelengths.", "Sunlight (AM1.5G) offers 5.4 mA/cm² above the band gap of 2.57 eV, of which a film 500 nm thick on a mirror, with no reflection at its front, absorbs 3.1. With only the radiative loss of a perfect absorber with that gap, a film's efficiency would be 6.4%.", "The remaining notes are on the crystal's structure and ground state.", "The magnetic order is undecided, since the lowest states are too close to rank with confidence."]}, "run_times": {"this_property": ["HSE06 single point with band energies (21 atoms, 32 k-points, bands at 7 k-points, spin-polarised): 2.8 min on 16 vCPUs (Intel Xeon).", "r²SCAN+U single point with independent-particle optics (21 atoms, 160 k-points, 147 bands, k·p interpolation between the k-points, spin-polarised): 3.7 min on 16 vCPUs (Intel Xeon).", "r²SCAN+U single point with independent-particle optics (21 atoms, 160 k-points, 1 k-point for the optics, 42 empty bands, spin-polarised): 3.6 min on 16 vCPUs (Intel Xeon).", "Together these used 2.7 vCPU-hours."]}}